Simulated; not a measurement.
{"formula": "RbYHgO3", "space_group": "P2_1/m", "property": "refractive index and optical absorption", "method": {"name": "r²SCAN by independent particles, moved to HSE06's gap, without excitons, local fields, phonons or spin–orbit coupling", "program": "dft", "known_error": "In our tests on 54 crystals with direct gaps over 1.2 eV, it missed the refractive index measured below the gap by 3% on average, while Abbe numbers were about a quarter too high, and absorption near the edge was often only half the measured."}, "notes": ["If p, d or f levels of Hg form a band edge, spin–orbit coupling mixes them, which can brighten a weak or forbidden transition, though not one that parity forbids, and can shrink the spread between polarisations.", "The onsets share the error of HSE06's gap. In our tests on 150 semiconductors to which it gave 1 to 4 eV, HSE06 missed the measured gap by 0.3 eV on average, and was up to about 1 eV too narrow in ionic ones.", "Coordinates of k are in the reciprocal axes of the conventional cell.", "The remaining notes are on the crystal's structure and ground state.", "The gap in r²SCAN is typically 20 to 30% too narrow, by our tests."], "structure": {"cell": {"a": 7.137, "b": 3.55, "c": 9.386, "beta": 101.66}, "sites": [["Rb", "2e", 0.0297, 0.25, 0.3356], ["Y", "2e", 0.4689, 0.25, 0.6509], ["Hg", "2e", 0.3004, 0.25, 0.0044], ["O", "2e", 0.247, 0.25, 0.7922], ["O", "2e", 0.3569, 0.25, 0.2196], ["O", "2e", 0.6619, 0.25, 0.4833]], "relaxed_in": "r²SCAN", "starting_structure": "a calculated one from the Alexandria database"}, "values": {"refractive_index_at_long_wavelengths": 1.9, "electronic_permittivity": 3.62, "refractive_index_at_589_nm": 1.95, "refractive_index_at_589_nm_by_polarisation": {"along a": 1.84, "along b": 1.88, "perpendicular to the ab plane": 2.14}, "birefringence_at_long_wavelengths": 0.264, "birefringence_at_589_nm": 0.301, "abbe_number": 24, "onset_of_direct_absorption_at_1_per_μm_eV": 3.99, "onset_above_band_gap_eV": 0.28, "onset_of_direct_absorption_at_10_per_μm_eV": 4.38, "direct_absorption_at_589_nm_per_μm": 0, "efficiency_of_an_ideal_solar_cell_0.5_μm_thick_by_direct_absorption_percent": 0.1}, "ground_state": {"method": "r²SCAN", "program": "dft", "energy_above_hull_meV_per_atom": 23, "magnetic_order": "none"}, "notes_on_the_results": {"notes": ["Every transition is moved up by 0.90 eV, which makes the least direct gap 3.76 eV, as in HSE06. The band gap in HSE06 is 3.71 eV, and without phonons nothing is absorbed between the two.", "The transition across r²SCAN's least direct gap, at the zone-boundary point k = (0, 0, 0.5), is forbidden or nearly so: its Kane energy 2|p|²/m is under 0.01 eV. The first transition at that point whose mean Kane energy is 1 eV or more lies 2.09 eV higher.", "Some polarisation reaches 1 per μm at 3.87 eV, and at 4.22 eV all of them do, a spread of 0.36 eV. The first polarisation lies at 31° from c and the last along b, 90° apart.", "Up to 11 eV, the mean ε₂, smoothed by 0.1 eV, has peaks of 2.1 at 5.0 eV, 5.8 at 7.0 eV, 3.8 at 8.3 eV and 3.3 at 9.9 eV."]}, "run_times": {"this_property": ["HSE06 single point with band energies (12 atoms, 48 k-points, bands at 6 k-points): 34 s on 16 vCPUs (Intel Xeon).", "r²SCAN single point with independent-particle optics (12 atoms, 72 k-points, 114 bands, k·p interpolation between the k-points): 41 s on 4 vCPUs (AMD EPYC).", "r²SCAN single point with independent-particle optics (12 atoms, 72 k-points, 1 k-point for the optics, 32 empty bands): 16 s on 4 vCPUs (AMD EPYC).", "Together these used 13 vCPU-minutes."]}}